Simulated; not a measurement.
{"formula": "InGaO3", "space_group": "P6_3/mmc", "property": "elastic stiffness", "method": {"name": "r²SCAN, from the stresses under strains of about 1% with the atoms relaxed, at 0 K", "program": "dft", "known_error": "In our tests of r²SCAN on semiconductors and insulators without moments, the bulk modulus was typically 6% from the measured one (167 crystals), and the shear modulus 4%, mostly too high (57)."}, "notes": ["The constants are the independent ones, in Voigt's notation, with x along a and y in the plane of a and b.", "The first three moduli are a polycrystal's, as Hill's means of Reuss's and Voigt's bounds, and they give the sound speeds and the Debye temperature. The hydrostatic bulk modulus is a single crystal's, in the limit of zero pressure. The minimum conductivity is Cahill's estimate of what vibrations alone would carry in the same solid fully disordered, at high temperature, and isn't the crystal's.", "An elastically stable crystal can still have unstable vibrations.", "The remaining notes are on the crystal's structure and ground state.", "The gap of an oxide of Zn, Cd, In or tetravalent Sn in r²SCAN is often half the real one."], "structure": {"cell": {"a": 3.321, "c": 12.046}, "sites": [["In", "2a", 0, 0, 0], ["Ga", "2c", "1/3", "2/3", 0.25], ["O", "2b", 0, 0, 0.25], ["O", "4f", "1/3", "2/3", 0.0875]], "relaxed_in": "r²SCAN", "starting_structure": "a measured one from the Crystallography Open Database"}, "values": {"bulk_modulus_GPa": 198, "shear_modulus_GPa": 83.0, "young_modulus_GPa": 218, "poisson_ratio": 0.32, "elastically_stable": true, "elastic_constants_GPa": {"C11": 298, "C12": 162, "C13": 141, "C33": 297, "C44": 102}, "density_g_per_cm3": 6.71, "hydrostatic_bulk_modulus_GPa": 198, "bulk_modulus_bounds_GPa": [198, 198], "shear_modulus_bounds_GPa": [81.7, 84.3], "universal_anisotropy_index": 0.16, "bulk_over_shear_modulus": 2.38, "young_moduli_along_x_y_z_GPa": [192, 192, 211], "linear_compressibilities_along_x_y_z_per_TPa": [1.61, 1.61, 1.84], "longitudinal_sound_speed_km_per_s": 6.78, "transverse_sound_speed_km_per_s": 3.52, "mean_sound_speed_km_per_s": 3.94, "debye_temperature_K": 519, "minimum_lattice_thermal_conductivity_W_per_m_K": 1.5}, "ground_state": {"method": "r²SCAN", "program": "dft", "energy_above_hull_meV_per_atom": 0, "magnetic_order": "none"}, "run_times": {"this_property": ["r²SCAN relaxation in a fixed cell for the elastic constants, 2 runs (10 atoms, 243 k-points, 3 steps): 17 to 18 s each on 4 vCPUs (Intel Xeon).", "r²SCAN relaxation in a fixed cell for the elastic constants, 2 runs (10 atoms, 243 k-points): 22 s (4 steps) and 27 s (5 steps) on 16 vCPUs (Intel Xeon).", "Together these used 15 vCPU-minutes."]}}